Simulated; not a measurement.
{"formula": "HfMnAl", "space_group": "Amm2", "property": "a calculation that gave no result", "of": {"calculation": "magnetocrystalline anisotropy", "settings": {"functional": "r2SCAN", "self-consistent": false}}, "method": {"name": "magnetocrystalline anisotropy, for the crystal as relaxed in r²SCAN", "program": "dft"}, "notes": ["The remaining notes are on the crystal's structure and ground state.", "r²SCAN can give a metal moments that are too large, or that the real one lacks, and can choose the wrong order.", "r²SCAN's large moments on Mn made several metals' volumes over 5% too large in our tests."], "caution": "The crystal's structure or ground state is in some doubt; see the notes after the results.", "structure": {"cell": {"a": 8.472, "b": 5.201, "c": 9.031}, "sites": [["Hf", "4c", 0.1809, 0, 0], ["Hf", "4c", 0.3107, 0, 0.3361], ["Mn", "2a", 0, 0, 0.4983], ["Mn", "2b", 0.5, 0, 0.8382], ["Mn", "4d", 0, 0.2369, 0.2544], ["Al", "4c", 0.2434, 0, 0.6729], ["Al", "4e", 0.5, 0.2435, 0.0827]], "relaxed_in": "r²SCAN", "starting_structure": "a calculated one from the Materials Project"}, "ground_state": {"method": "r²SCAN", "program": "dft", "energy_above_hull_meV_per_atom": 1, "magnetic_order": "ferrimagnetic"}, "notes_on_the_results": {"notes": ["The anisotropy is not settled, since spin–orbit coupling cants the spins or mixes the levels too strongly for second variation to hold. Second variation gives K = 94.43 MJ/m³, which isn't given as a value. Spin–orbit coupling is added to the collinear state by second variation. In r²SCAN the spin moments within atomic spheres are Hf1 −0.34, Hf2 −0.32, Mn1 3.03, Mn2 3.19, Mn3 ±3.08 μB. The net spin moment gives μ₀M = 0.24 T. The magnetic atoms are taken to be those of Mn1, Mn2 and Mn3. The finest k-mesh has 1,440 points, with 115 empty bands and a smearing of 0.1 eV.", "The remaining notes are on the crystal's structure and ground state.", "In its magnetic order, a distortion strains the crystal by up to 0.8% and shifts atoms by up to 0.02 Å, which is averaged out in the structure that is given."]}, "run_times": {"this_calculation": ["r²SCAN single point with force-theorem magnetic anisotropy, 2 runs (12 atoms, 180 k-points, spin-polarised): 2.7 min and 11 min (1,440-point k-mesh for the non-self-consistent bands) on 16 vCPUs (Intel Xeon).", "pymatgen, Ewald sums of magnetic dipoles: 1 s on 4 vCPUs (Intel Xeon).", "Together these used 3.7 vCPU-hours."]}}